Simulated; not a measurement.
{"formula": "MoI2", "space_group": "Cmce", "property": "relaxed structure and ground state", "method": {"name": "r²SCAN+U+rVV10 (U = 2.7 eV on Mo)", "program": "dft", "spin_orbit_shift_from": {"band gap": "r²SCAN+U+rVV10+SOC", "formation energy": "r²SCAN+U+rVV10+SOC"}, "in_general": "The crystal is relaxed with density functional theory in a plane-wave PAW code, using r²SCAN+U+rVV10, with spin. That is r²SCAN, a meta-GGA functional, with the nonlocal rVV10 term for dispersion forces and Dudarev's U of 1.4 eV on Ti, 1 eV on V, 1 eV on Cr, 1.7 eV on Mn, 2.5 eV on Fe, 2.3 eV on Co, 2.4 eV on Ni, 2.7 eV on Mo and 3 eV on W. DFT starts from a learned potential's guess (PET-MAD or PET-OMat) where that lies near the starting structure, and from the starting structure too where the guess goes far. A few collinear magnetic orders are tried wherever a moment survives, and the relaxation keeps the starting symmetry unless such an order, or an order of the orbitals, lowers it. All this is at 0 K, for perfectly ordered crystals, without zero-point energy or spin–orbit coupling. Each U acts on the metal's d orbitals, made orthogonal to its neighbours' orbitals. Shinagawa et al. fitted the values to oxides' enthalpies and cathodes' voltages (2026, arXiv:2611.35542), and we refitted V's and Fe's to measured enthalpies, since theirs act on other orbitals and are too strong on these. With a U the d electrons can settle in several states. So where a magnetic ion's electrons have a choice of orbitals, or a magnet has little or no gap, the DFT code searches for the lowest state within the cell. Where its orbitals have less symmetry than the crystal, the atoms are free to follow. Bonding puts some charge into orbitals that are formally empty, most often under 0.4 of an electron for each orbital and spin, but up to about 0.75 in those that point at the anions around trivalent or tetravalent Mn or Ni. So a d shell's printed occupations add up to more than its ion's count, by about 0.3 for a divalent ion in an oxide, 1 for a trivalent one, 2 for a tetravalent one, and 2 to 4.5 where it is formally empty.", "caveats": ["The reference energies of O₂, F₂, Cl₂ and each metal with a U, and most values of U, were fitted to measured formation enthalpies, which may have included this crystal's."]}, "caution": "Some of these results are doubtful; see the notes after them.", "structure": {"cell": {"a": 15.809, "b": 12.66, "c": 12.659}, "sites": [["Mo", "8d", 0.1187, 0, 0], ["Mo", "8f", 0, 0.0652, 0.1335], ["Mo", "8f", 0, 0.1336, 0.935], ["I", "8d", 0.2972, 0, 0], ["I", "8f", 0, 0.1532, 0.3468], ["I", "16g", 0.1244, 0.0728, 0.7905], ["I", "16g", 0.125, 0.2093, 0.0727]], "relaxed_in": "r²SCAN+U+rVV10 (U = 2.7 eV on Mo)", "starting_structure": "a measured one from the Crystallography Open Database", "before_relaxation": {"space_group": "Cmce", "cell": {"a": 15.803, "b": 12.562, "c": 12.562}, "sites": [["Mo", "8d", 0.1193, 0, 0], ["Mo", "8f", 0, 0.0654, 0.1356], ["Mo", "8f", 0, 0.1357, 0.9347], ["I", "8d", 0.2968, 0, 0], ["I", "8f", 0, 0.1505, 0.3492], ["I", "16g", 0.1233, 0.0736, 0.7915], ["I", "16g", 0.1237, 0.2086, 0.0733]]}}, "values": {"volume_Å3_per_atom": 35.19, "density_g_per_cm3": 5.5, "formation_energy_eV_per_atom": -0.132, "band_gap_eV": 2.11, "least_direct_gap_eV": 2.11, "formation_energy_with_spin_orbit_eV_per_atom": -0.115, "band_gap_with_spin_orbit_eV": 1.91, "magnetic_order": "none"}, "measured": ["Measured at an unlisted temperature: a = 15.803 Å, b = 12.562 Å and c = 12.562 Å (Zhurnal Neorganicheskoi Khimii 26, 1964, 1981; COD 1529547). The relaxed volume is 1.6% larger. In the measured cell, the relaxed fractional coordinates put every atom within 0.05 Å of its measured place."], "notes_on_the_results": {"notes": ["Relaxed MoI₂: space group Cmce, 36 atoms in the primitive cell, 35.19 Å³ per atom, 5.50 g/cm³", "Neighbours: Mo1, Mo2 and Mo3 have 4 Mo at 2.66 Å and 5 I at 2.79 to 2.92 Å. I1 has 1 Mo at 2.82 Å. I2 has 2 Mo at 2.92 Å (135° apart). I3 and I4 have 3 Mo at 2.79 to 2.81 Å.", "The strongest bonds, judged by their lengths, form layers, and the shortest contact between those is I–I at 3.99 Å.", "DFT ends in this structure from the starting structure. From a learned potential's guess it ends instead in another form, with space group Cmce and 36.85 Å³ per atom, which is 5 meV per atom lower. That form is antiferromagnetic, with moments of up to 2.20 μB within atomic spheres.", "Written out, that form is {\"group\": \"Cmce\", \"cell\": {\"a\": 16.106, \"b\": 12.941, \"c\": 12.728}, \"sites\": [[\"Mo\", \"8d\", 0.1315, 0, 0], [\"Mo\", \"8f\", 0, 0.0627, 0.1387], [\"Mo\", \"8f\", 0, 0.1496, 0.9307], [\"I\", \"8d\", 0.3045, 0, 0], [\"I\", \"8f\", 0, 0.1421, 0.3501], [\"I\", \"16g\", 0.1241, 0.078, 0.7937], [\"I\", \"16g\", 0.1247, 0.2042, 0.0757]]}", "Neighbours in that form: Mo1 and Mo3 have 5 I at 2.79 to 2.88 Å and 4 Mo at 2.87 to 3.00 Å. Mo2 has 5 I (2 at 2.83, 2 at 2.84 and 1 at 2.88 Å) and 4 Mo (2 at 2.87, 1 at 2.88 and 1 at 2.89 Å). I1 has 1 Mo at 2.79 Å. I2 has 2 Mo at 2.88 Å (132° apart). I3 and I4 have 3 Mo at 2.81 to 2.84 Å.", "In that form the strongest bonds, judged by their lengths, form layers, and the shortest contact between those is I–I at 4.04 Å.", "What follows is of the first structure, and not of that form.", "Formation energy: −0.132 eV per atom, from Mo's fitted energy and solid I₂ (space group Cmce).", "Magnetism: no moments survive from a start with parallel spins.", "Occupations of the d shells' natural orbitals, out of 1 for each spin, with U = 2.7 eV on Mo: Mo1, 0.69, 0.60 × 2, 0.40, 0.32 in both spins; Mo2, 0.70, 0.62, 0.61, 0.38, 0.32 in both spins; Mo3, 0.70, 0.62, 0.61, 0.38, 0.32 in both spins.", "Band gap (r²SCAN+U+rVV10): 2.11 eV, direct, at the zone-boundary point k = (0.5, 0.5, 0.5). The conduction bands are as low at the zone-boundary point k = (1, 0, 0), to within 0.01 eV. Here k is in the reciprocal axes of the conventional cell.", "Band gap in r²SCAN+U+rVV10, with spin–orbit coupling: 1.91 eV, against 2.11 eV without it. The edges weren't searched for, so the gap with it may be narrower. With it the gap is direct, or nearly so.", "In r²SCAN+U+rVV10 the coupling raises the formation energy by 0.017 eV per atom, to −0.115."], "on_the_method": {"caveats": ["The edges weren't searched for, so the gap with spin–orbit coupling may be narrower. With it the gap is direct, or nearly so."]}}, "run_times": {"this_calculation": ["The learned potential PET-MAD, first guess at the structure, which DFT may not use (36 atoms): 13 s on 4 vCPUs (Intel Xeon).", "r²SCAN+U+rVV10 single point, 43 runs (spin-polarised): from 13 s (36 atoms, 4 k-points, light settings) to 1.8 min (36 atoms, 8 k-points) on 16 vCPUs, summing to 25 min.", "r²SCAN+U+rVV10 single point, 2 runs (36 atoms, 8 k-points): 57 s (light settings) and 73 s on 4 vCPUs (Intel Xeon).", "r²SCAN+U+rVV10 relaxation, 9 runs (36 atoms): from 13 s (8 k-points, 4 steps) to 5.0 min (8 k-points, spin-polarised, 16 steps) on 16 vCPUs, summing to 12 min.", "r²SCAN+U+rVV10 single point, 2 runs (36 atoms, 8 k-points, spin-polarised): 90 s (light settings) and 4.1 min on 16 vCPUs (AMD EPYC).", "r²SCAN+U+rVV10 search for the lowest filling of the orbitals (36 atoms, 4 k-points, spin-polarised, light settings): 3.7 min on 16 vCPUs (Intel Xeon).", "r²SCAN+U+rVV10 single point with band energies, 4 runs (36 atoms, 36 k-points): from 20 s (bands at 6 k-points) to 53 s (bands at 43 k-points) on 16 vCPUs (AMD EPYC), summing to 2.3 min.", "r²SCAN+U+rVV10+SOC single point with band energies (36 atoms, 8 k-points, bands at 10 k-points): 8.7 min on 32 vCPUs (AMD EPYC).", "Together these used 18 vCPU-hours."]}}